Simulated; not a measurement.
{"formula": "Rh2PdSn", "space_group": "P4/mmm", "property": "orbital make-up of the electronic states", "method": {"name": "r²SCAN, with Löwdin's projections of the states", "program": "our DFT code", "known_error": "In our tests on 61 crystals, our DFT code and VASP agreed within 0.05 eV on a centre and 1 point on a share nine times in ten, but another choice of orbitals often changes a share by 10 to 60% of itself, and typically moves a centre by 0.1 eV, or by 0.3 for an early metal's d and 0.7 for a metal's p."}, "notes": ["Our DFT code projects the states on free atoms' orbitals, made orthogonal by Löwdin's method, and our own script averages over energy, so counts and shares are approximate.", "A shell's centre is the mean energy of the middle 80% of its filled states, over all its element's atoms, and its marks are the means around their 10% and 90% points. Its count includes its share of the bonds, so a formally empty shell has one too.", "Energies are from the Fermi level, and states are counted down to −12 eV, or −17 for Sn 5s and Sn 5p. A shell may have gaps between its marks, so its centre is a mean and needn't be a level. Weight in a distant band can pull a mark far out, and the centre too.", "Densities of states are of both spins, and are converged to about 5%, except beside narrow peaks and in dips. Those at the Fermi level are averaged over about 0.1 eV, so beside a steep edge they take in its tail.", "The rest of the states lies in shells that aren't named, such as most elements' outer s, or in no orbital, as between the atoms. Most metals' empty p shells aren't projected on, so their neighbours' counts and shares take in part of that weight.", "These states are calculated without spin–orbit coupling, which would split Sn 5p."], "structure": {"cell": {"a": 4.039, "c": 3.773}, "sites": [["Rh", "2e", 0, 0.5, 0.5], ["Pd", "1a", 0, 0, 0], ["Sn", "1c", 0.5, 0.5, 0]], "relaxed_in": "r²SCAN", "starting_structure": "a calculated one from the Alexandria database"}, "values": {"filled_shells": {"Rh 4d": {"electrons_per_atom": 8.4, "centre_eV": -2.35, "lower_mark_eV": -4.7, "upper_mark_eV": -0.6}, "Pd 4d": {"electrons_per_atom": 9.2, "centre_eV": -3.25, "lower_mark_eV": -5.0, "upper_mark_eV": -1.1}, "Sn 5s": {"electrons_per_atom": 1.3, "centre_eV": -8.11, "lower_mark_eV": -9.7, "upper_mark_eV": -1.6}, "Sn 5p": {"electrons_per_atom": 2.5, "centre_eV": -4.3, "lower_mark_eV": -6.0, "upper_mark_eV": -1.6}}, "states_at_the_fermi_level_per_eV_per_atom": 0.87, "mean_states_per_eV_per_atom_in_ranges_from_the_fermi_level": {"−1.5 to 0 eV": 1.43, "−0.3 to 0 eV": 0.78, "0 to 0.3 eV": 1.06, "0 to 1.5 eV": 0.43}, "shares_at_the_fermi_level_percent": {"Rh 4d": 64, "Pd 4d": 18, "Sn 5s": 5, "Sn 5p": 3, "the rest": 10}, "states_at_the_fermi_level_per_eV_per_atom_of_its_element": {"Rh 4d": 1.12, "Pd 4d": 0.62, "Sn 5s": 0.16, "Sn 5p": 0.12}}, "ground_state": {"method": "r²SCAN", "program": "our DFT code", "energy_above_hull_meV_per_atom": 78, "magnetic_order": "none"}, "notes_on_the_results": {"notes": ["Within 1.5 eV of the Fermi level the density of states, per eV and atom and averaged over about 0.1 eV, is highest (2.40) at −1.35 eV. It stays above half of that from −1.83 to −0.63 eV, which reaches beyond those 1.5 eV. Within 1.5 eV of the Fermi level it is lowest (0.13) at +0.95 eV."]}, "run_times": {"this_property": ["Our DFT code, r²SCAN single point with density of states (4 atoms, 810 k-points, 4,352-point k-mesh for the density of states): 48 s on 4 vCPUs (Intel Xeon)."]}}